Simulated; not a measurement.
{"formula": "CoSe2", "space_group": "Pnnm", "property": "phonon spectrum", "method": {"name": "harmonic phonons by finite displacements in r²SCAN", "program": "The DFT code for the forces and phonopy 4.13 for the interpolation, with our own scripts for the force constants and sums", "known_error": "In our tests on crystals that r²SCAN makes magnetic metals, the highest optical frequency at Γ, without any longitudinal shift, was typically 4% from the measured one and at worst 19% (12 crystals), but it gave a stable ferromagnet (hcp Co) a large imaginary mode in two programs."}, "notes": ["The force constants are from frozen waves at 9 distinct wavevectors, on a superlattice that is at least 12 Å across.", "The electrons are smeared by 0.15 eV, which weakens any anomaly that comes from the Fermi surface.", "The sums over the modes are given whether or not the crystal survives to each temperature, and leave out anharmonicity, thermal expansion, the electrons' part and the spins' part.", "The k-points can move a metal's low modes far: in our tests a denser mesh raised one by half in one metal, and made a large imaginary one real in another.", "The spectrum is that of this magnetic state, and weak moments that the real metal lacks could hide an instability.", "An instability that the Fermi surface causes between the calculated wavevectors could be missed, as could a weak one to a uniform strain.", "The Debye temperature is that of a Debye spectrum with the same mean frequency, and can lie far from the usual one, which rests on the sound waves.", "The dispersion's lines are in the reciprocal axes of the conventional cell, and run from Γ up to the wave that doubles the primitive cell. A point with * is interpolated, which is least sure for the lowest branches, and can make a real mode imaginary.", "Wavevectors q are in the reciprocal axes of the conventional cell.", "The remaining notes are on the crystal's structure and ground state.", "Without a U, r²SCAN can turn an insulating sulfide or selenide with moments into a metal, as r²SCAN did GaV₄S₈ in our tests, though most such metals had no gap in HSE06 either.", "r²SCAN can give a metal moments that are too large, or that the real one lacks, and can choose the wrong order."], "values": {"has_imaginary_modes": false, "highest_frequency_cm-1": 253, "optical_frequencies_at_gamma_cm-1": [116, 145, 146, 157, 181, 184, 189, 206, 207, 207, 221, 228, 228, 248, 248], "frequencies_at_zone_boundary_cm-1": {"q = (0, 1/2, 0)": [74, 74, 83, 83, 137, 137, 158, 158, 179, 179, 211, 211, 228, 228, 232, 232, 247, 247], "q = (1/2, 0, 0)": [86, 86, 99, 99, 142, 142, 147, 147, 161, 161, 219, 219, 227, 227, 238, 238, 252, 252], "q = (1/2, 1/2, 0)": [97, 97, 125, 125, 128, 128, 130, 130, 179, 179, 181, 181, 231, 231, 239, 239, 249, 249], "q = (1/2, 0, 1/2)": [108, 108, 136, 136, 165, 165, 178, 178, 186, 186, 203, 203, 206, 206, 225, 225, 232, 232], "q = (0, 1/2, 1/2)": [111, 111, 131, 131, 150, 150, 174, 174, 177, 177, 204, 204, 214, 214, 232, 232, 238, 238], "q = (0, 0, 1/2)": [116, 116, 125, 125, 152, 152, 163, 163, 187, 187, 201, 201, 211, 211, 232, 232, 233, 233], "q = (1/2, 1/2, 1/2)": [123, 123, 135, 135, 147, 147, 153, 153, 202, 202, 208, 208, 222, 222, 228, 228, 230, 230]}, "dispersion_cm-1": {"(ζ, 0, 0)": {"ζ = 0": [0, 0, 0, 116, 145, 146, 157, 181, 184, 189, 206, 207, 207, 221, 228, 228, 248, 248], "ζ = 1/8*": [22, 27, 46, 111, 144, 149, 156, 166, 176, 201, 204, 209, 216, 221, 228, 229, 248, 249], "ζ = 1/4*": [45, 53, 88, 102, 143, 145, 151, 151, 166, 196, 209, 215, 225, 225, 228, 234, 246, 252], "ζ = 3/8*": [68, 77, 95, 115, 134, 144, 145, 146, 156, 182, 215, 221, 224, 229, 231, 243, 245, 254], "ζ = 1/2": [86, 86, 99, 99, 142, 142, 147, 147, 161, 161, 219, 219, 227, 227, 238, 238, 252, 252]}, "(0, ζ, 0)": {"ζ = 0": [0, 0, 0, 116, 145, 146, 157, 181, 184, 189, 206, 207, 207, 221, 228, 228, 248, 248], "ζ = 1/8*": [19, 22, 36, 113, 137, 147, 158, 182, 187, 187, 197, 210, 213, 221, 227, 233, 247, 248], "ζ = 1/4*": [38, 43, 72, 103, 121, 150, 160, 181, 183, 183, 195, 217, 218, 223, 226, 240, 243, 248], "ζ = 3/8*": [56, 63, 90, 101, 108, 154, 160, 163, 179, 181, 203, 216, 225, 227, 227, 238, 245, 247], "ζ = 1/2": [74, 74, 83, 83, 137, 137, 158, 158, 179, 179, 211, 211, 228, 228, 232, 232, 247, 247]}, "(0, 0, ζ)": {"ζ = 0": [0, 0, 0, 116, 145, 146, 157, 181, 184, 189, 206, 207, 207, 221, 228, 228, 248, 248], "ζ = 1/8*": [29, 30, 54, 127, 140, 151, 161, 182, 184, 185, 203, 204, 206, 218, 226, 228, 246, 248], "ζ = 1/4*": [60, 62, 99, 135, 148, 158, 166, 171, 184, 191, 194, 199, 204, 217, 223, 224, 242, 247], "ζ = 3/8*": [93, 93, 129, 132, 150, 161, 162, 166, 186, 187, 198, 202, 203, 218, 223, 226, 237, 242], "ζ = 1/2": [116, 116, 125, 125, 152, 152, 163, 163, 187, 187, 201, 201, 211, 211, 232, 232, 233, 233]}}, "density_of_states": {"bin_width_cm-1": 20, "percent_of_modes": [0, 0, 1, 2, 4, 8, 10, 14, 10, 8, 15, 20, 7]}, "mean_frequency_cm-1": 177, "mean_frequency_by_element_cm-1": {"Co": 198, "Se": 166}, "debye_temperature_of_the_mean_frequency_K": 339, "widest_gap_cm-1": 0, "zero_point_energy_meV_per_atom": 32.9, "vibrational_free_energy_meV_per_atom": {"50 K": 33, "100 K": 30, "200 K": 13, "298 K": -14, "600 K": -140, "1000 K": -367}, "vibrational_entropy_J_per_K_mol_atoms": {"50 K": 2.0, "100 K": 8.9, "200 K": 22.0, "298 K": 31.0, "600 K": 47.8, "1000 K": 60.5}, "isochoric_heat_capacity_J_per_K_mol_atoms": {"50 K": 5.3, "100 K": 15.0, "200 K": 21.7, "298 K": 23.4, "600 K": 24.5, "1000 K": 24.8}, "isochoric_specific_heat_at_298_K_J_per_g_K": 0.324, "mean_on_site_force_constant_N_per_m": {"Co": 145, "Se": 139}, "rms_displacement_along_one_axis_at_298_K_Å": {"Co": 0.071, "Se": 0.072}, "rms_displacement_along_one_axis_at_0_K_Å": {"Co": 0.04, "Se": 0.038}, "rms_displacement_by_axis_at_298_K_Å": {"Co": {"a": 0.071, "b": 0.07, "c": 0.073}, "Se": {"a": 0.072, "b": 0.069, "c": 0.075}}}, "measured": ["Measured on CoSe2 (Pa-3): Debye temperature 345 K (calorimetric, low-temperature specific heat).", "Measured on CoSe2 (phase not stated): Debye temperature 345 K (polycrystal, calorimetric).", "Measured on CoSe2 (Pa-3): heat capacity 75.6 J/(mol K) (298 K, slightly extrapolated from data up to 282 K, read from graph).", "Measured on CoSe2 (Pa-3): heat capacity 25.2 J/(K·mol of atoms) (298.15 K, extrapolated from heat capacity measurements).", "Measured on CoSe2 (Pa-3): standard entropy 97.2 J/(mol K) (298 K, slightly extrapolated from data up to 282 K, read from graph).", "Measured on CoSe2 (phase not stated): standard entropy 97.2 J/(mol K) (298.15 K, third law heat capacity).", "Measured on CoSe2 (Pa-3): standard entropy 97.2 J/(mol K), or 32.4 J/(K·mol of atoms) (298 K, slightly extrapolated from data up to 282 K, read from graph)."], "structure": {"cell": {"a": 4.859, "b": 5.875, "c": 3.659}, "sites": [["Co", "2a", 0, 0, 0], ["Se", "4g", 0.2055, 0.3749, 0]], "relaxed_in": "r²SCAN", "starting_structure": "a calculated one from the Materials Project"}, "ground_state": {"method": "r²SCAN", "program": "dft", "energy_above_hull_meV_per_atom": 0, "magnetic_order": "ferromagnetic"}, "notes_on_the_results": {"notes": ["The zone's boundary is listed only where a wave doubles the cell. The softest mode there has 69% of its kinetic energy on Se and 31% on Co, and moves the atoms mostly along c.", "The spectrum has no gap wider than 6 cm⁻¹.", "The forces are those of its calculated ferromagnetic order at 0 K."]}, "run_times": {"this_property": ["r²SCAN single point, 40 runs (spin-polarised): from 15 s (6 atoms, 1,024 k-points) to 4.4 min (24 atoms, 256 k-points) on 16 vCPUs, summing to 71 min.", "phonopy, phonon spectrum and thermal properties from given force constants (6 atoms): 2 s on 4 vCPUs (AMD EPYC).", "phonopy, phonon density of states from given force constants (6 atoms): 2 s on 4 vCPUs (AMD EPYC).", "phonopy, phonon dispersion from given force constants (6 atoms): 2 s on 4 vCPUs (AMD EPYC).", "Together these used 19 vCPU-hours."]}}